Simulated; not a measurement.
{"formula": "GdTeCl", "space_group": "P4/nmm", "property": "magnetocrystalline anisotropy and orbital moments", "method": {"name": "r²SCAN with spin–orbit coupling, in the projected form, by second variation, and then self-consistently", "program": "dft", "known_error": "On insulators of Gd and Eu in our tests, the results that passed our checks missed the measured anisotropy by up to 0.4 meV for each such atom. r²SCAN has no unique form for spins that can tilt. On 60 random magnets with small cells, in the DFT code but with older PAW data and coarser k-meshes, the spin–orbit part in its multicollinear form, which we trust less, differed from the projected form's by a median of 21%, and had the other sign for 6."}, "notes": ["These values belong to the calculated collinear order, which may well not be the real one, and another order would have others.", "In the calculated order, spins are opposed in half of the Gd–Gd pairs at 4.38 Å and in half at 4.93 Å. The real crystal's pattern can be another.", "A half-filled f shell has next to no orbital moment, so its own anisotropy is small. In our tests on gadolinium and on compounds of it and of europium, the results that passed our checks missed the measured anisotropy by up to 0.4 meV for each such atom in insulators, in r²SCAN, and by up to 1.8 in metals, in PBEsol.", "The anisotropy is for 0 K, and includes the dipolar energy. We haven't tested the orbital moments against measurements.", "The remaining notes are on the crystal's structure and ground state.", "With spin–orbit coupling a gap in r²SCAN+rVV10 is usually too narrow, so it needn't be nearer the real one than the gap without.", "r²SCAN+rVV10 can choose the wrong magnetic order, or give one to a crystal that really has none."], "caution": "The crystal's structure or ground state is in some doubt; see the notes after the results.", "values": {"anisotropy_constant_MJ_per_m3": 0.92, "anisotropy_energy_meV_per_magnetic_atom": 0.44, "easy_axis": "c", "hard_axis": "b", "direction_is_clear_of_the_known_error": true, "orbital_moments_μB": {"spins along c": {"Gd": 0.023}, "spins along a": {"Gd": 0.024}}}, "structure": {"origin_choice": 2, "cell": {"a": 4.376, "c": 8.044}, "sites": [["Gd", "2c", 0.25, 0.25, 0.2386], ["Te", "2c", 0.25, 0.25, 0.635], ["Cl", "2a", 0.75, 0.25, 0]], "relaxed_in": "r²SCAN+rVV10", "starting_structure": "a calculated one from the Alexandria database"}, "ground_state": {"method": "r²SCAN+rVV10", "program": "dft", "energy_above_hull_meV_per_atom": 0, "magnetic_order": "antiferromagnetic"}, "notes_on_the_results": {"notes": ["Spin–orbit coupling is added to the collinear state by second variation, and then self-consistently. In r²SCAN the spin moments within atomic spheres are Gd ±7.01 μB. Without spin–orbit coupling, and on a rough k-mesh, the gap is about 0.9 eV. With the coupling, the narrowest in the self-consistent runs is 0.61 eV.", "The easiest direction is c. Spins along a cost 0.44 meV per magnetic atom more, and along b, the hardest, 0.64. The barrier between the first two is K = 0.92 MJ/m³, to within about 0.01 from the k-points and their smearing. The order has less symmetry than the crystal, and this is for the domain whose spins are reversed by the shortest step along b and kept by that along a.", "In meV per magnetic atom, the energy along a less that along c is made of +0.55 from spin–orbit coupling in second variation, −0.05 from making it self-consistent and −0.06 from the dipolar fields between the atoms (without a sample's shape). Half the change in each element's spin–orbit energy is Gd +0.34, Te +0.25, Cl +0.00. That splits what two elements cause together equally between them, and would add up to the first part if second order were exact.", "Orbital moments are means over a site's atoms, projected on orthogonalised (Löwdin) atomic orbitals, in second variation, and positive where parallel to the atom's spin.", "The dipolar part is summed over the spin density of the run without spin–orbit coupling. It leaves out each atom's field on itself, taking an atom to be all the points that lie nearest to it.", "In its projected form, r²SCAN sees the spin density only along the direction that is being tested, so a tilt of the spins away from that direction has no exchange field.", "The finest k-mesh has 1,458 points, with a smearing of 0.05 eV. The directions are compared by their free energies at that smearing. The PAW data and the cutoff, of 429 eV, are the defaults of the DFT code.", "The remaining notes are on the crystal's structure and ground state.", "At its size, the gap in r²SCAN+rVV10 is typically 20 to 40% too narrow, by our tests, and can be under half the real one."]}, "run_times": {"this_property": ["r²SCAN single point (12 atoms, 54 k-points, spin-polarised): 21 s on 16 vCPUs (Intel Xeon).", "NumPy and SciPy, dipolar sum over the spin density: 13 s on 16 vCPUs (Intel Xeon).", "r²SCAN single point with force-theorem magnetic anisotropy, continued from the converged state, 2 runs (12 atoms, 54 k-points, spin-polarised): 89 s (432-point k-mesh for the non-self-consistent bands) and 2.3 min (1,458-point k-mesh for the non-self-consistent bands) on 16 vCPUs (Intel Xeon).", "r²SCAN+SOC single point, 4 runs (12 atoms, 432 k-points, non-collinear): 1.8 to 2.4 min each on 16 vCPUs (Intel Xeon), summing to 8.4 min.", "Together these used 3.4 vCPU-hours."]}}